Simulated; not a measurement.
{"formula": "Si5O(PO4)6", "space_group": "R-3", "property": "infrared spectrum", "method": {"name": "r²SCAN, from the harmonic vibrations at Γ and the Born charges", "program": "dft", "known_error": "In our tests of r²SCAN on 200 measured infrared and Raman lines of 41 crystals, half of the frequencies were within 1.6% and nine in ten within 7%, soft ones worst, but no intensity was compared with a measurement."}, "notes": ["By symmetry, the optical modes are 17Ag + 17Eg, seen in Raman spectra alone; and 18Au + 18Eu, seen in infrared spectra alone.", "Only a few kinds of bond are examined in naming a mode's motion, so it may also stretch others.", "The lines are at their harmonic, transverse frequencies. Stability away from Γ wasn't calculated. Intensities are areas, averaged over directions and for a mole of the formula as it's written. A relative one has the largest as 100, and is null where symmetry forbids the line. Brackets give the direction of the field that is absorbed. Only the main shares of the kinetic energy are given.", "The remaining notes are on the crystal's structure and ground state.", "The gap in r²SCAN is typically 20 to 30% too narrow, by our tests."], "caution": "Some of these results are doubtful; see the notes after them.", "values": {"infrared_active_lines": 36, "strongest_line_cm-1": 1098, "its_intensity_km_per_mol": 4389, "total_intensity_km_per_mol": 32310, "highest_polar_longitudinal_frequency_cm-1": 1320, "lines": [{"frequency_cm-1": 108, "symmetry": "Eg", "relative_intensity": null, "raman_active": true, "kinetic_energy": "O 80%, P 17%"}, {"frequency_cm-1": 132, "symmetry": "Eu (⊥ c)", "relative_intensity": 0, "raman_active": false, "kinetic_energy": "O 83%"}, {"frequency_cm-1": 140, "symmetry": "Au (∥ c)", "relative_intensity": 0, "raman_active": false, "kinetic_energy": "O 81%"}, {"frequency_cm-1": 155, "symmetry": "Ag", "relative_intensity": null, "raman_active": true, "kinetic_energy": "O 95%"}, {"frequency_cm-1": 198, "symmetry": "Eg", "relative_intensity": null, "raman_active": true, "kinetic_energy": "O 87%"}, {"frequency_cm-1": 202, "symmetry": "Ag", "relative_intensity": null, "raman_active": true, "kinetic_energy": "O 76%, Si 17%"}, {"frequency_cm-1": 212, "symmetry": "Eu (⊥ c)", "relative_intensity": 0, "raman_active": false, "kinetic_energy": "O 80%"}, {"frequency_cm-1": 215, "symmetry": "Au (∥ c)", "relative_intensity": 0, "raman_active": false, "kinetic_energy": "O 61%, Si 26%"}, {"frequency_cm-1": 221, "symmetry": "Eg", "relative_intensity": null, "raman_active": true, "kinetic_energy": "O 71%, P 18%"}, {"frequency_cm-1": 259, "symmetry": "Eu (⊥ c)", "relative_intensity": 0, "raman_active": false, "kinetic_energy": "O 84%"}, {"frequency_cm-1": 264, "symmetry": "Au (∥ c)", "relative_intensity": 0, "raman_active": false, "kinetic_energy": "O 76%, P 19%"}, {"frequency_cm-1": 268, "symmetry": "Eg", "relative_intensity": null, "raman_active": true, "kinetic_energy": "O 63%, P 25%"}, {"frequency_cm-1": 272, "symmetry": "Ag", "relative_intensity": null, "raman_active": true, "kinetic_energy": "O 78%, P 21%"}, {"frequency_cm-1": 279, "symmetry": "Ag", "relative_intensity": null, "raman_active": true, "kinetic_energy": "O 70%, P 28%"}, {"frequency_cm-1": 286, "symmetry": "Eu (⊥ c)", "relative_intensity": 2, "raman_active": false, "kinetic_energy": "O 72%, P 18%"}, {"frequency_cm-1": 313, "symmetry": "Eg", "relative_intensity": null, "raman_active": true, "kinetic_energy": "O 80%"}, {"frequency_cm-1": 318, "symmetry": "Eu (⊥ c)", "relative_intensity": 0, "raman_active": false, "kinetic_energy": "O 69%, P 23%"}, {"frequency_cm-1": 335, "symmetry": "Au (∥ c)", "relative_intensity": 3, "raman_active": false, "kinetic_energy": "O 71%, P 17%"}, {"frequency_cm-1": 358, "symmetry": "Eu (⊥ c)", "relative_intensity": 0, "raman_active": false, "kinetic_energy": "O 89%"}, {"frequency_cm-1": 362, "symmetry": "Ag", "relative_intensity": null, "raman_active": true, "kinetic_energy": "O 84%, P 15%"}, {"frequency_cm-1": 366, "symmetry": "Au (∥ c)", "relative_intensity": 0, "raman_active": false, "kinetic_energy": "O 94%"}, {"frequency_cm-1": 368, "symmetry": "Eg", "relative_intensity": null, "raman_active": true, "kinetic_energy": "O 70%, Si 17%"}, {"frequency_cm-1": 385, "symmetry": "Ag", "relative_intensity": null, "raman_active": true, "kinetic_energy": "O 67%, Si 21%"}, {"frequency_cm-1": 397, "symmetry": "Eg", "relative_intensity": null, "raman_active": true, "kinetic_energy": "O 83%"}, {"frequency_cm-1": 401, "symmetry": "Au (∥ c)", "relative_intensity": 5, "raman_active": false, "kinetic_energy": "O 80%"}, {"frequency_cm-1": 403, "symmetry": "Eu (⊥ c)", "relative_intensity": 14, "raman_active": false, "kinetic_energy": "O 73%, Si 20%"}, {"frequency_cm-1": 410, "symmetry": "Ag", "relative_intensity": null, "raman_active": true, "kinetic_energy": "O 77%, Si 17%"}, {"frequency_cm-1": 414, "symmetry": "Eu (⊥ c)", "relative_intensity": 11, "raman_active": false, "kinetic_energy": "O 79%, Si 17%"}, {"frequency_cm-1": 429, "symmetry": "Au (∥ c)", "relative_intensity": 38, "raman_active": false, "kinetic_energy": "O 56%, Si 35%"}, {"frequency_cm-1": 441, "symmetry": "Au (∥ c)", "relative_intensity": 6, "raman_active": false, "kinetic_energy": "O 73%"}, {"frequency_cm-1": 455, "symmetry": "Eg", "relative_intensity": null, "raman_active": true, "kinetic_energy": "O 81%"}, {"frequency_cm-1": 469, "symmetry": "Eu (⊥ c)", "relative_intensity": 68, "raman_active": false, "kinetic_energy": "O 72%, Si 20%"}, {"frequency_cm-1": 492, "symmetry": "Eu (⊥ c)", "relative_intensity": 26, "raman_active": false, "kinetic_energy": "O 68%, Si 25%"}, {"frequency_cm-1": 493, "symmetry": "Ag", "relative_intensity": null, "raman_active": true, "kinetic_energy": "O 86%"}, {"frequency_cm-1": 498, "symmetry": "Eg", "relative_intensity": null, "raman_active": true, "kinetic_energy": "O 68%, P 19%"}, {"frequency_cm-1": 533, "symmetry": "Ag", "relative_intensity": null, "raman_active": true, "kinetic_energy": "O 79%"}, {"frequency_cm-1": 534, "symmetry": "Eg", "relative_intensity": null, "raman_active": true, "kinetic_energy": "O 89%"}, {"frequency_cm-1": 535, "symmetry": "Eu (⊥ c)", "relative_intensity": 46, "raman_active": false, "kinetic_energy": "O 65%, Si 22%"}, {"frequency_cm-1": 556, "symmetry": "Au (∥ c)", "relative_intensity": 1, "raman_active": false, "kinetic_energy": "O 94%"}, {"frequency_cm-1": 585, "symmetry": "Au (∥ c)", "relative_intensity": 26, "raman_active": false, "kinetic_energy": "Si 54%, O 41%"}, {"frequency_cm-1": 591, "symmetry": "Ag", "relative_intensity": null, "raman_active": true, "kinetic_energy": "O 52%, P 32%, Si 16%"}, {"frequency_cm-1": 598, "symmetry": "Eg", "relative_intensity": null, "raman_active": true, "kinetic_energy": "O 53%, P 24%, Si 24%"}, {"frequency_cm-1": 615, "symmetry": "Ag", "relative_intensity": null, "raman_active": true, "kinetic_energy": "O 60%, P 29%"}, {"frequency_cm-1": 629, "symmetry": "Au (∥ c)", "relative_intensity": 9, "raman_active": false, "kinetic_energy": "O 49%, P 36%, Si 16%"}, {"frequency_cm-1": 632, "symmetry": "Eu (⊥ c)", "relative_intensity": 22, "raman_active": false, "kinetic_energy": "Si 43%, O 35%, P 22%", "motion": "stretches Si–O"}, {"frequency_cm-1": 665, "symmetry": "Eg", "relative_intensity": null, "raman_active": true, "kinetic_energy": "O 58%, Si 23%, P 19%", "motion": "stretches Si–O"}, {"frequency_cm-1": 682, "symmetry": "Au (∥ c)", "relative_intensity": 0, "raman_active": false, "kinetic_energy": "O 54%, Si 23%, P 22%", "motion": "stretches Si–O"}, {"frequency_cm-1": 704, "symmetry": "Ag", "relative_intensity": null, "raman_active": true, "kinetic_energy": "O 48%, Si 28%, P 24%", "motion": "stretches Si–O"}, {"frequency_cm-1": 706, "symmetry": "Eu (⊥ c)", "relative_intensity": 17, "raman_active": false, "kinetic_energy": "O 56%, Si 25%, P 18%", "motion": "stretches Si–O"}, {"frequency_cm-1": 720, "symmetry": "Au (∥ c)", "relative_intensity": 1, "raman_active": false, "kinetic_energy": "O 37%, Si 32%, P 31%"}, {"frequency_cm-1": 792, "symmetry": "Eu (⊥ c)", "relative_intensity": 4, "raman_active": false, "kinetic_energy": "Si 36%, P 36%, O 28%"}, {"frequency_cm-1": 801, "symmetry": "Eg", "relative_intensity": null, "raman_active": true, "kinetic_energy": "Si 37%, P 34%, O 29%"}, {"frequency_cm-1": 810, "symmetry": "Ag", "relative_intensity": null, "raman_active": true, "kinetic_energy": "Si 60%, O 28%"}, {"frequency_cm-1": 1019, "symmetry": "Eu (⊥ c)", "relative_intensity": 89, "raman_active": false, "kinetic_energy": "O 75%, P 21%", "motion": "stretches P–O"}, {"frequency_cm-1": 1021, "symmetry": "Eg", "relative_intensity": null, "raman_active": true, "kinetic_energy": "O 75%, P 21%", "motion": "stretches P–O"}, {"frequency_cm-1": 1079, "symmetry": "Au (∥ c)", "relative_intensity": 8, "raman_active": false, "kinetic_energy": "O 78%, P 19%", "motion": "stretches P–O and Si–O"}, {"frequency_cm-1": 1080, "symmetry": "Eg", "relative_intensity": null, "raman_active": true, "kinetic_energy": "O 68%, P 27%", "motion": "stretches P–O"}, {"frequency_cm-1": 1093, "symmetry": "Ag", "relative_intensity": null, "raman_active": true, "kinetic_energy": "O 70%, P 28%", "motion": "stretches P–O"}, {"frequency_cm-1": 1098, "symmetry": "Eu (⊥ c)", "relative_intensity": 100, "raman_active": false, "kinetic_energy": "O 74%, P 17%", "motion": "stretches P–O and Si–O"}, {"frequency_cm-1": 1124, "symmetry": "Au (∥ c)", "relative_intensity": 35, "raman_active": false, "kinetic_energy": "O 81%", "motion": "stretches P–O and Si–O"}, {"frequency_cm-1": 1133, "symmetry": "Eg", "relative_intensity": null, "raman_active": true, "kinetic_energy": "O 67%, P 30%", "motion": "stretches P–O"}, {"frequency_cm-1": 1147, "symmetry": "Au (∥ c)", "relative_intensity": 79, "raman_active": false, "kinetic_energy": "O 71%, P 28%", "motion": "stretches P–O"}, {"frequency_cm-1": 1159, "symmetry": "Ag", "relative_intensity": null, "raman_active": true, "kinetic_energy": "O 84%", "motion": "stretches P–O and Si–O"}, {"frequency_cm-1": 1159, "symmetry": "Eu (⊥ c)", "relative_intensity": 93, "raman_active": false, "kinetic_energy": "O 69%, P 30%", "motion": "stretches P–O"}, {"frequency_cm-1": 1161, "symmetry": "Eg", "relative_intensity": null, "raman_active": true, "kinetic_energy": "O 80%, P 16%", "motion": "stretches P–O and Si–O"}, {"frequency_cm-1": 1187, "symmetry": "Eu (⊥ c)", "relative_intensity": 17, "raman_active": false, "kinetic_energy": "O 74%, P 23%", "motion": "stretches P–O"}, {"frequency_cm-1": 1224, "symmetry": "Ag", "relative_intensity": null, "raman_active": true, "kinetic_energy": "O 79%, P 20%", "motion": "stretches P–O"}, {"frequency_cm-1": 1241, "symmetry": "Au (∥ c)", "relative_intensity": 10, "raman_active": false, "kinetic_energy": "O 80%", "motion": "stretches Si–O"}, {"frequency_cm-1": 1304, "symmetry": "Au (∥ c)", "relative_intensity": 3, "raman_active": false, "kinetic_energy": "O 71%, P 29%", "motion": "stretches P–O"}, {"frequency_cm-1": 1323, "symmetry": "Ag", "relative_intensity": null, "raman_active": true, "kinetic_energy": "O 66%, P 34%", "motion": "stretches P–O"}]}, "structure": {"cell": {"a": 7.868, "c": 24.196}, "sites": [["Si", "3a", 0, 0, 0], ["Si", "6c", 0, 0, 0.1799], ["Si", "6c", 0, 0, 0.4342], ["P", "18f", 0.0191, 0.2856, 0.9075], ["O", "3b", 0, 0, 0.5], ["O", "18f", 0.0206, 0.8188, 0.4101], ["O", "18f", 0.0647, 0.2092, 0.9593], ["O", "18f", 0.0804, 0.8742, 0.7783], ["O", "18f", 0.0828, 0.87, 0.1374]], "relaxed_in": "r²SCAN", "starting_structure": "a calculated one from the Materials Project"}, "ground_state": {"method": "r²SCAN", "program": "dft", "energy_above_hull_meV_per_atom": 0, "magnetic_order": "none"}, "notes_on_the_results": {"notes": ["The second strongest line, at 1159 cm⁻¹, is 93% as strong as the strongest, so a small error could make them change places.", "The Born charges, as means over directions and each element's atoms, are 3.92 for Si, 3.70 for P and −1.67 for O. A line's dipole needn't follow from the mean Born charges, since their principal values run from 2.90 to 5.67 for Si and from −3.06 to −0.95 for O."]}, "run_times": {"this_property": ["r²SCAN DFPT Γ-point phonons, permittivity and Born charges with their ground state (36 atoms, 25 k-points, further k-points of its own for the field's response): 82 s on 16 vCPUs (AMD EPYC)."]}}